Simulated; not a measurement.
{"formula": "Fe3(SO4)4·2H2O", "space_group": "P2_1/c", "property": "altermagnetism and spin splitting", "method": {"name": "r²SCAN+U (U = 2.5 eV on Fe)", "program": "dft", "known_error": "Its classing of a given order agreed with a second analysis for all 137 antiferromagnets in our tests, so it is as sure as the calculated order and structure."}, "notes": ["These values belong to the calculated collinear order, which may well not be the real one, and another order would have others.", "The remaining notes are on the crystal's structure and ground state.", "In our tests on oxides, the gap in r²SCAN with a U missed measured ones by 0.5 eV on average, and was about as often too wide as too narrow.", "r²SCAN+U can choose the wrong magnetic order, or give one to a crystal that really has none."], "values": {"is_altermagnet": false, "largest_spin_moment_within_a_sphere_μB": 4.05, "best_other_order_less_best_altermagnet_meV_per_magnetic_atom": -3.8}, "structure": {"cell": {"a": 5.143, "b": 14.312, "c": 9.655, "beta": 118.98}, "sites": [["Fe", "2a", 0, 0, 0], ["Fe", "4e", 0.2787, 0.154, 0.5265], ["H", "4e", 0.1144, 0.6722, 0.4364], ["H", "4e", 0.36, 0.6059, 0.4389], ["S", "4e", 0.0154, 0.6708, 0.7309], ["S", "4e", 0.4017, 0.5674, 0.1789], ["O", "4e", 0.0151, 0.0707, 0.7992], ["O", "4e", 0.0931, 0.1987, 0.6574], ["O", "4e", 0.1083, 0.6041, 0.1432], ["O", "4e", 0.1585, 0.2211, 0.9208], ["O", "4e", 0.2244, 0.6151, 0.4818], ["O", "4e", 0.3299, 0.7025, 0.8023], ["O", "4e", 0.3736, 0.0263, 0.6107], ["O", "4e", 0.4182, 0.0637, 0.1475], ["O", "4e", 0.4596, 0.131, 0.3864]], "relaxed_in": "r²SCAN+U (U = 2.5 eV on Fe)", "starting_structure": "a measured one from the Crystallography Open Database"}, "ground_state": {"method": "r²SCAN+U", "program": "dft", "energy_above_hull_meV_per_atom": 4, "magnetic_order": "antiferromagnetic"}, "notes_on_the_results": {"notes": ["In the calculated order, spins are opposed in all of the Fe1–Fe2 pairs at 4.80 Å and in none at 5.07 Å. An element's sites are numbered as they come in the structure. The real crystal's pattern can be another.", "It isn't an altermagnet, since a translation takes one spin's atoms to the other's, which makes the two spins' bands the same at every k-point. Of the orders that were searched, the best altermagnet lies 3.8 meV per Fe higher. That compares the best order of each sort on the structure and k-points of the search's rougher runs, and so leaves out what each gains by relaxing."]}}